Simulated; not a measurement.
{"title": "Electromigration barriers: the Cu vacancy on Cu(110)", "crystal": {"formula": "Cu", "structure": "fcc", "space group": "Fm-3m (225)", "r²SCAN conventional cell's edges in Å, and its angles": [3.576, 3.576, 3.576, 90.0, 90.0, 90.0]}, "face": "An ideal cut, bare and relaxed, with no search for a reconstruction.", "method": "Plane-wave PAW DFT, in a periodic slab of 84 atoms, 7.5 Å thick, with its lowest layers held, about 15 Å of vacuum and a dipole correction, at the perfect crystal's lattice at 0 K, with no spin–orbit coupling or zero-point energy. The learned potential PET-MAD proposed the starting structures, and gives none of the values. Structures and vibrations are r²SCAN's, without spin, with 0.25 eV of Gaussian smearing and k-points about 0.22 Å⁻¹ apart. Energies are single points on an interpolated mesh that is twice as fine, extrapolated from 0.15 eV of smearing to none, each with a search for lower electronic and magnetic states at 0.30 Å⁻¹. PBEsol and RPBE take those structures, scaled to their own volumes of the crystal. The smooth cutoff's middle is 450 eV in r²SCAN and 360 eV in the others. The vibrations of the saddle of hop 3 were run separately, in 10 minutes on an H100, and aren't among its listed runs.", "lab_check": "This method missed its lab check. The main method differed from 11 measured barriers of a metal's own adatom, on faces of Al, Cu, Ir, Rh and W, by 22% on average (9 too high), and gave no value for 1 more. Our limit for passing is 20%. Vacancies, formation energies and compounds' faces are unchecked.", "our_tests": "In r²SCAN, on pure metals, larger slabs moved 47 defects' easiest barriers on average by 5% of their mean size (0.29 eV at most, and 8 by over 10%), their formation energies by 10% (0.22 eV, and 22), and 39 activation energies by 4% (0.28 eV, and 7). Denser k-points moved barriers and activation energies by under 1% on average, and δD's prefactor by up to twofold. Compounds' faces weren't tested so. A search can miss a lower form or route. ", "about": "As this defect travels it carries 1 Cu atom the other way. A migration barrier is the highest saddle of the lowest route found on which the defect advances without end, over the lowest form that has the same atoms, which needn't lie on that route. How much it carries depends on its number too, so the activation energy adds its formation energy, with atoms taken from or given to the bulk. δD is its number per area in equilibrium, with its vibrations' entropy, times its diffusion coefficient and an atom's volume, on a terrace with no steps or thermal expansion. Neither δD nor the activation energy is given where it forms for under 0.15 eV in this slab, since a face with so cheap a defect wouldn't stay as it was cut. Rates are from classical harmonic transition-state theory, with the forms in equilibrium with each other, and are poor for barriers under about 0.15 eV. All methods use r²SCAN's vibrations of all the free atoms, in which any mode under 0.5 THz counts as that, but for a saddle's unstable one. Diffusion is that of a walk on the listed hops. A hop with no prefactor of its own takes that of r²SCAN's limiting one, and a form with no vibrations of its own takes the entropy of r²SCAN's lowest. The walk's count of parallel paths can be threefold off. The temperatures stand for a working chip, an accelerated test and the hottest step in making its wiring, at zero pressure. The current's force isn't calculated here. Lengths are in Å, volumes in Å³, charges in e and moments in μB. Bader charges are rough, and are left out where the program found their basins unstable.", "search": {"about": "The potential tried hops of near atoms into an empty site, and of two in a chain where one alone fell back. The defect had to stay within about 5 Å across, with at most three further misplaced atoms or empty sites, and no deeper than 1.6 Å. It sought no saddle over 7 eV. r²SCAN screened the likely hops by single points, and refined the lowest routes by climbing-image elastic bands.", "on the potential": {"forms": 2, "elastic bands": 16}, "in r²SCAN": {"single points": 8, "relaxations": 2, "elastic bands": 4}}, "formation energy of its lowest form, eV": {"r²SCAN": 0.34, "PBEsol": 0.35, "RPBE": 0.27, "spread": "0.08 eV, or 26% of their mean size"}, "supercell": [[7.5851, -7.1513, 0.0], [7.5851, 7.1513, 0.0], [0.0, 0.0, 23.0]], "top layers of the clean face, in r²SCAN": {"Cu": {"mean Bader charge": -0.01}}, "forms, with energies over each method's lowest": [{"form": 1, "energy, eV": {"r²SCAN": 0.0, "PBEsol": 0.0, "RPBE": 0.0}, "in r²SCAN": {"parts": [{"part": "Cu vacancy", "site's depth under the top": 0.0, "neighbours": {"Cu": "1 at 2.37, 4 at 2.45, 2 at 2.57"}, "neighbours in the perfect cell": {"Cu": "1 at 2.45, 4 at 2.47, 2 at 2.53"}}], "structure": {"elements, in order": "Cu83", "positions": [[0.0, 0.0, 6.5], [8.8493, -5.3635, 7.7642], [0.0, 0.0, 9.0284], [2.5284, 0.0, 6.5], [3.7926, 1.7878, 7.7642], [2.5284, 0.0, 9.0284], [5.0567, -3.5757, 6.5], [6.3209, -1.7878, 7.7642], [5.0567, -3.5757, 9.0284], [5.0567, 0.0, 6.5], [6.3209, 1.7878, 7.7642], [5.0567, 0.0, 9.0284], [5.0567, 3.5757, 6.5], [6.3209, 5.3635, 7.7642], [5.0567, 3.5757, 9.0284], [7.5851, -3.5757, 6.5], [8.8493, -1.7878, 7.7642], [7.5851, -3.5757, 9.0284], [7.5851, 0.0, 6.5], [8.8493, 1.7878, 7.7642], [7.5851, 0.0, 9.0284], [7.5851, 3.5757, 6.5], [8.8493, 5.3635, 7.7642], [7.5851, 3.5757, 9.0284], [10.1135, -3.5757, 6.5], [11.3777, -1.7878, 7.7642], [10.1135, -3.5757, 9.0284], [10.1135, 0.0, 6.5], [11.3777, 1.7878, 7.7642], [10.1135, 0.0, 9.0284], [10.1135, 3.5757, 6.5], [3.7926, -1.7878, 7.7642], [10.1135, 3.5757, 9.0284], [12.6418, 0.0, 6.5], [6.3209, -5.3635, 7.7642], [12.6418, 0.0, 9.0284], [8.8453, -5.3727, 10.2948], [-0.0002, 0.0004, 11.6218], [8.8429, -5.3808, 12.8458], [3.7911, 1.7851, 10.2913], [2.5152, 0.0001, 11.5494], [3.7938, 1.7927, 12.8508], [2.5721, 0.0013, 13.9704], [6.3221, -1.7899, 10.2936], [5.0551, -3.5748, 11.5381], [6.3203, -1.7885, 12.8492], [5.064, -3.5881, 13.9835], [6.3222, 1.7905, 10.2935], [5.0555, 0.0004, 11.5378], [6.3206, 1.7899, 12.8496], [5.0699, 0.0006, 13.9895], [6.3252, 5.3725, 10.2947], [5.0557, 3.5756, 11.5386], [6.3267, 5.3816, 12.846], [5.0636, 3.5888, 13.9844], [8.8483, -1.7901, 10.2932], [7.5851, -3.5847, 11.543], [8.8497, -1.7887, 12.8487], [7.5853, -3.5769, 13.9787], [8.8481, 1.7906, 10.2936], [7.585, 0.0005, 11.5403], [8.8497, 1.79, 12.8496], [7.5847, 0.0006, 13.9884], [8.8451, 5.3728, 10.2947], [7.5854, 3.5853, 11.5439], [8.8427, 5.3821, 12.8465], [7.5847, 3.5786, 13.9794], [11.3795, -1.7849, 10.2913], [10.1151, -3.5754, 11.5381], [11.3763, -1.7924, 12.8507], [10.1059, -3.5885, 13.9836], [11.3791, 1.7855, 10.2911], [10.1149, 0.0004, 11.5373], [11.3762, 1.7929, 12.8508], [10.0997, 0.0003, 13.9887], [3.7911, -1.7848, 10.2912], [10.1149, 3.5763, 11.5389], [3.7935, -1.7914, 12.8513], [10.1062, 3.5897, 13.9847], [6.3252, -5.3726, 10.2945], [12.6548, 0.0005, 11.5488], [6.327, -5.381, 12.8461], [12.5973, 0.0004, 13.9694]]}}}, {"form": 2, "energy, eV": {"r²SCAN": 0.84, "PBEsol": 0.91, "RPBE": 0.72}, "in r²SCAN": {"parts": [{"part": "Cu vacancy", "site's depth under the top": 1.1}]}}], "hops, with energies likewise": [{"hop": 1, "from form": 1, "to form": 1, "moves": ["Cu goes 2.62 Å, from Cu's site to Cu's site"], "saddle, eV": {"r²SCAN": 0.61, "PBEsol": 0.64, "RPBE": 0.53}, "r²SCAN Vineyard prefactor from form 1, THz": 6.4}, {"hop": 2, "from form": 1, "to form": 1, "moves": ["Cu goes 2.44 Å, from Cu's site to Cu's site", "Cu goes 2.44 Å, from Cu's site to Cu's site"], "saddle, eV": {"r²SCAN": 0.91, "PBEsol": 0.95, "RPBE": 0.78}, "r²SCAN Vineyard prefactor from form 1, THz": 24.0}, {"hop": 3, "from form": 1, "to form": 2, "moves": ["Cu goes 2.34 Å, from Cu's site to Cu's site"], "saddle, eV": {"r²SCAN": 0.93, "PBEsol": 0.99, "RPBE": 0.8}, "r²SCAN Vineyard prefactor from form 1, THz": 40.0}], "directions": {"along [-110]": {"the hops in one period of r²SCAN's route, each in some orientation and sense": [1], "limiting hop": {"r²SCAN": 1, "PBEsol": 1, "RPBE": 1}, "migration barrier, eV": {"r²SCAN": 0.61, "PBEsol": 0.64, "RPBE": 0.53, "spread": "0.11 eV, or 18% of their mean size"}, "activation energy, with its formation, eV": {"r²SCAN": 0.95, "PBEsol": 0.99, "RPBE": 0.8, "spread": "0.19 eV, or 21% of their mean size"}, "rates": {"r²SCAN unstable mode, i THz": 2.4, "r²SCAN Vineyard prefactor from form 1, in the fixed cell, THz": 6.4, "log10 of the passages over one such saddle each way, per second, over the number of defects in the lowest form": {"100 °C": {"r²SCAN": 4.5, "PBEsol": 4.2, "RPBE": 5.7, "spread": 1.5}, "300 °C": {"r²SCAN": 7.4, "PBEsol": 7.2, "RPBE": 8.2, "spread": 1.0}, "400 °C": {"r²SCAN": 8.2, "PBEsol": 8.0, "RPBE": 8.9, "spread": 0.9}}}, "log10 of the defect's own diffusion coefficient at 300 °C, in cm²/s": {"r²SCAN": -7.8, "PBEsol": -8.0, "RPBE": -7.0}, "log10 of δD, in cm³/s": {"100 °C": {"r²SCAN": -22.9, "PBEsol": -23.4, "RPBE": -20.8, "spread": 2.6}, "300 °C": {"r²SCAN": -18.4, "PBEsol": -18.7, "RPBE": -17.0, "spread": 1.7}, "400 °C": {"r²SCAN": -17.1, "PBEsol": -17.4, "RPBE": -15.9, "spread": 1.5}}, "limiting saddle, in r²SCAN": {"moving atoms": [{"element": "Cu", "off the straight line": 0.04, "neighbours": {"Cu": "2 at 2.29, 2 at 2.58"}, "Bader charge": 0.09}], "structure": {"elements, in order": "Cu83", "positions": [[0.0, 0.0, 6.5], [8.8493, -5.3635, 7.7642], [0.0, 0.0, 9.0284], [2.5284, 0.0, 6.5], [3.7926, 1.7878, 7.7642], [2.5284, 0.0, 9.0284], [5.0567, -3.5757, 6.5], [6.3209, -1.7878, 7.7642], [5.0567, -3.5757, 9.0284], [5.0567, 0.0, 6.5], [6.3209, 1.7878, 7.7642], [5.0567, 0.0, 9.0284], [5.0567, 3.5757, 6.5], [6.3209, 5.3635, 7.7642], [5.0567, 3.5757, 9.0284], [7.5851, -3.5757, 6.5], [8.8493, -1.7878, 7.7642], [7.5851, -3.5757, 9.0284], [7.5851, 0.0, 6.5], [8.8493, 1.7878, 7.7642], [7.5851, 0.0, 9.0284], [7.5851, 3.5757, 6.5], [8.8493, 5.3635, 7.7642], [7.5851, 3.5757, 9.0284], [10.1135, -3.5757, 6.5], [11.3777, -1.7878, 7.7642], [10.1135, -3.5757, 9.0284], [10.1135, 0.0, 6.5], [11.3777, 1.7878, 7.7642], [10.1135, 0.0, 9.0284], [10.1135, 3.5757, 6.5], [3.7926, -1.7878, 7.7642], [10.1135, 3.5757, 9.0284], [12.6418, 0.0, 6.5], [6.3209, -5.3635, 7.7642], [12.6418, 0.0, 9.0284], [8.8491, -5.3677, 10.2812], [0.0306, -0.0002, 11.6655], [8.8487, -5.187, 12.7449], [3.7742, 1.7763, 10.3114], [2.4969, 0.0, 11.6656], [3.7473, 1.7763, 12.8852], [1.2639, -0.0003, 13.9275], [6.303, -1.7728, 10.2849], [5.0564, -3.5756, 11.5441], [6.2894, -1.7704, 12.8491], [5.0562, -3.5757, 13.9846], [6.3029, 1.7728, 10.2849], [5.0157, -0.0001, 11.5577], [6.2894, 1.7706, 12.8488], [5.0601, 0.0002, 13.9894], [6.3389, 5.3749, 10.3113], [5.0563, 3.5757, 11.544], [6.365, 5.3749, 12.8853], [5.0561, 3.5755, 13.9846], [8.8491, -1.7737, 10.2793], [7.5595, -3.5238, 11.5181], [8.8487, -1.763, 12.8346], [7.5762, -3.5177, 13.9896], [8.8491, 1.7737, 10.2793], [7.5711, 0.0, 11.5332], [8.8488, 1.7631, 12.8343], [7.5811, 0.0003, 13.9932], [8.8491, 5.3676, 10.2814], [7.5595, 3.5239, 11.518], [8.8488, 5.1863, 12.7452], [7.5762, 3.5174, 13.9897], [11.3952, -1.7728, 10.2848], [10.1382, -3.5239, 11.518], [11.4079, -1.7706, 12.849], [10.121, -3.5177, 13.9896], [11.3953, 1.7728, 10.2849], [10.1267, 0.0, 11.5332], [11.4081, 1.7705, 12.8488], [10.116, 0.0002, 13.9932], [3.7742, -1.7763, 10.3114], [10.1384, 3.5239, 11.518], [3.7472, -1.7763, 12.8856], [10.1213, 3.5173, 13.9898], [6.3389, -5.375, 10.3114], [12.6822, -0.0001, 11.5577], [6.3649, -5.375, 12.8851], [12.6368, -0.0001, 13.9893]]}}}, "across [-110]": {"the hops in one period of r²SCAN's route, each in some orientation and sense": [2], "limiting hop": {"r²SCAN": 2, "PBEsol": 2, "RPBE": 2}, "migration barrier, eV": {"r²SCAN": 0.91, "PBEsol": 0.95, "RPBE": 0.78, "spread": "0.17 eV, or 19% of their mean size"}, "activation energy, with its formation, eV": {"r²SCAN": 1.25, "PBEsol": 1.3, "RPBE": 1.05, "spread": "0.25 eV, or 21% of their mean size"}, "rates": {"r²SCAN unstable mode, i THz": 1.5, "r²SCAN Vineyard prefactor from form 1, in the fixed cell, THz": 24.0, "log10 of the passages over one such saddle each way, per second, over the number of defects in the lowest form": {"100 °C": {"r²SCAN": 1.1, "PBEsol": 0.6, "RPBE": 2.9, "spread": 2.3}, "300 °C": {"r²SCAN": 5.4, "PBEsol": 5.0, "RPBE": 6.5, "spread": 1.5}, "400 °C": {"r²SCAN": 6.6, "PBEsol": 6.3, "RPBE": 7.6, "spread": 1.3}}}, "log10 of the defect's own diffusion coefficient at 300 °C, in cm²/s": {"r²SCAN": -9.0, "PBEsol": -9.4, "RPBE": -7.9}, "log10 of δD, in cm³/s": {"100 °C": {"r²SCAN": -25.5, "PBEsol": -26.4, "RPBE": -22.9, "spread": 3.5}, "300 °C": {"r²SCAN": -19.6, "PBEsol": -20.2, "RPBE": -17.9, "spread": 2.3}, "400 °C": {"r²SCAN": -18.0, "PBEsol": -18.4, "RPBE": -16.5, "spread": 1.9}}, "limiting saddle, in r²SCAN": {"moving atoms": [{"element": "Cu", "off the straight line": 0.26, "neighbours": {"Cu": "2 at 2.36, 1 at 2.41, 1 at 2.51, 1 at 2.67, 1 at 2.69"}, "Bader charge": 0.02}, {"element": "Cu", "off the straight line": 0.26, "neighbours": {"Cu": "2 at 2.36, 1 at 2.41, 1 at 2.51, 1 at 2.67, 1 at 2.69"}, "Bader charge": 0.02}], "structure": {"elements, in order": "Cu83", "positions": [[0.0, 0.0, 6.5], [8.8493, -5.3635, 7.7642], [0.0, 0.0, 9.0284], [2.5284, 0.0, 6.5], [3.7926, 1.7878, 7.7642], [2.5284, 0.0, 9.0284], [5.0567, -3.5757, 6.5], [6.3209, -1.7878, 7.7642], [5.0567, -3.5757, 9.0284], [5.0567, 0.0, 6.5], [6.3209, 1.7878, 7.7642], [5.0567, 0.0, 9.0284], [5.0567, 3.5757, 6.5], [6.3209, 5.3635, 7.7642], [5.0567, 3.5757, 9.0284], [7.5851, -3.5757, 6.5], [8.8493, -1.7878, 7.7642], [7.5851, -3.5757, 9.0284], [7.5851, 0.0, 6.5], [8.8493, 1.7878, 7.7642], [7.5851, 0.0, 9.0284], [7.5851, 3.5757, 6.5], [8.8493, 5.3635, 7.7642], [7.5851, 3.5757, 9.0284], [10.1135, -3.5757, 6.5], [11.3777, -1.7878, 7.7642], [10.1135, -3.5757, 9.0284], [10.1135, 0.0, 6.5], [11.3777, 1.7878, 7.7642], [10.1135, 0.0, 9.0284], [10.1135, 3.5757, 6.5], [3.7926, -1.7878, 7.7642], [10.1135, 3.5757, 9.0284], [12.6418, 0.0, 6.5], [6.3209, -5.3635, 7.7642], [12.6418, 0.0, 9.0284], [8.8493, -5.3635, 10.2848], [-0.0401, 0.0315, 11.5412], [8.0435, -6.3228, 13.7616], [3.8044, 1.782, 10.2699], [2.4991, 0.0626, 11.5711], [3.9597, 1.7775, 12.7454], [2.7155, 0.1728, 14.0028], [6.3339, -1.8079, 10.2894], [5.0227, -3.5423, 11.5218], [6.3388, -1.8413, 12.8539], [4.9455, -3.5672, 13.9778], [6.3361, 1.7886, 10.3023], [5.0905, -0.0334, 11.5218], [6.4002, 1.7827, 12.8486], [5.1675, -0.0084, 13.9778], [6.3233, 5.3702, 10.2819], [5.0953, 3.602, 11.5311], [6.3353, 5.4257, 12.8624], [5.0819, 3.5631, 13.9629], [8.8517, -1.8205, 10.3147], [7.6142, -3.6383, 11.571], [8.8701, -1.9651, 12.9375], [7.3975, -3.7485, 14.0029], [8.8492, 1.7878, 10.3112], [7.6041, -0.0397, 11.5509], [8.8492, 1.7878, 12.8672], [7.648, -0.0675, 13.9731], [8.8467, 5.3961, 10.3147], [7.607, 3.6184, 11.5554], [8.8282, 5.5406, 12.9375], [7.5834, 3.6251, 13.9771], [11.3751, -1.7945, 10.2819], [10.1534, -3.6072, 11.5412], [11.3631, -1.8502, 12.8624], [9.6543, -4.4042, 13.7614], [11.3624, 1.787, 10.3024], [10.0913, -0.0428, 11.5555], [11.2981, 1.7929, 12.8487], [10.115, -0.0495, 13.9772], [3.7794, -1.7678, 10.2894], [10.0943, 3.6153, 11.5509], [3.7744, -1.7344, 12.8538], [10.0503, 3.6431, 13.973], [6.309, -5.3577, 10.2699], [12.6031, -0.0264, 11.5312], [6.1534, -5.3531, 12.7453], [12.6166, 0.0125, 13.963]]}}}}, "repeated in a wider and thicker slab of 160 sites, with no vibrations": {"formation energy, eV": {"r²SCAN": 0.35, "PBEsol": 0.37, "RPBE": 0.26}, "migration barrier, eV": {"along [-110]": {"r²SCAN": 0.63, "PBEsol": 0.65, "RPBE": 0.54}, "across [-110]": {"r²SCAN": 0.84, "PBEsol": 0.89, "RPBE": 0.73}}}, "for reference, copper's vacancy on (111), calculated alike": {"migration barrier, eV": {"r²SCAN": 0.74, "PBEsol": 0.75, "RPBE": 0.63}, "activation energy, with its formation, eV": {"r²SCAN": 1.61, "PBEsol": 1.68, "RPBE": 1.35}}, "run_times": ["r²SCAN relaxation of the crystal, and its stresses in each functional, in the DFT code (1 atoms): 13 s on 16 vCPUs (AMD EPYC).", "r²SCAN relaxation of the clean face in the DFT code, 2 runs (7 to 10 atoms): 8 to 9 s each on 16 vCPUs (AMD EPYC).", "r²SCAN relaxation, 6 runs (83 to 160 atoms): 9 to 15 s each on one H200.", "r²SCAN single point, with a search for lower electronic states, in the DFT code, 12 runs (83 to 160 atoms): 24 to 47 s each on one H200.", "PBEsol single point, with a search for lower electronic states, in the DFT code, 12 runs (83 to 160 atoms): 13 to 24 s each on one H200.", "RPBE single point, with a search for lower electronic states, in the DFT code, 12 runs (83 to 160 atoms): 16 to 29 s each on one H200.", "r²SCAN vibrations in the DFT code, 4 runs (83 to 84 atoms): 30 to 253 s each on one H200.", "search for forms and paths on a learned potential, 2 runs (83 to 159 atoms): 182 to 290 s each on 16 vCPUs (AMD EPYC, Intel Xeon).", "r²SCAN single points on proposed structures in the DFT code, 4 runs (83 to 159 atoms): 11 to 25 s each on one H200.", "r²SCAN climbing-image elastic band in the DFT code, 7 runs (83 to 159 atoms): 25 to 41 s each on one H200."]}